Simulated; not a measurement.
{"formula": "PuSF", "space_group": "P4/nmm", "property": "relaxed structure and formation energy", "method": {"name": "r²SCAN", "program": "dft", "known_error": "On compounds of Pa to Cm in our tests, with or without rVV10, it missed over 50 measured formation enthalpies by 0.07 to 0.08 eV per atom and 147 volumes by 2.2% on average."}, "notes": ["A learned potential took the relaxation's first steps, and DFT finished it. No distortion of lower symmetry was looked for, except any that an order of spins or orbitals brings, so the crystal may be unstable against one.", "The values with spin–orbit coupling rest on a further run, with no atom moved and the spins started along c. All the others leave it out. With Pa to Cm we haven't tested the coupling's effect on the formation energy against measurement, and it can differ much between functionals and between programs.", "The hull is built from a list of measured and predicted phases of these elements, in the same method. Most of those were relaxed by a learned potential and then loosely by DFT, which in a few left the potential's cell as it was.", "In our tests the cohesive energies of Th to Cm missed by up to 1 eV per atom.", "The density takes Pu's mass number as 244.", "Our list of phases has no other structure of this formula, so none was compared.", "A partly filled 5f shell has several states in r²SCAN, and a calculation can end in one that is up to 0.1 eV per atom above the lowest, with another gap and another ranking of the magnetic orders.", "The moments on plutonium are the spins alone, without the orbital moment, which opposes the spin and is usually as large or larger. The real moments on plutonium, and their order, may be quite different, or they may vanish. With five 5f electrons plutonium's real moment is about 1 μB at most, and with six it is zero, so a larger spin here doesn't mean a larger real moment.", "Plutonium has no stable isotope, so this crystal is radioactive.", "Without a U, r²SCAN can turn an insulating oxide or halide with moments into a metal.", "r²SCAN can give a metal moments that are too large, or that the real one lacks, and can choose the wrong order."], "caution": "Some of these results are doubtful; see the notes after them.", "structure": {"origin_choice": 2, "cell": {"a": 3.913, "c": 6.913}, "sites": [["Pu", "2c", 0.25, 0.25, 0.2336], ["S", "2c", 0.25, 0.25, 0.6466], ["F", "2a", 0.75, 0.25, 0]], "relaxed_in": "r²SCAN", "before_relaxation": {"source": "a calculated one from the Alexandria database", "space_group": "P4/nmm", "origin_choice": 2, "cell": {"a": 3.885, "c": 6.927}, "sites": [["Pu", "2c", 0.25, 0.25, 0.2411], ["S", "2c", 0.25, 0.25, 0.649], ["F", "2a", 0.75, 0.25, 0]]}}, "values": {"formation_energy_eV_per_atom": -3.069, "energy_above_hull_meV_per_atom": 0, "cohesive_energy_eV_per_atom": 5.43, "band_gap_eV": 0.0, "states_at_fermi_level_per_eV_per_atom": 0.18, "unenhanced_sommerfeld_coefficient_mJ_per_K2_per_mol_of_atoms": 0.43, "density_g_per_cm3": 9.26, "volume_Å3_per_atom": 17.64, "magnetic_order": "ferromagnetic", "kind_of_order_is_decided_in_this_method": false, "net_moment_μB_per_formula_unit": 5.0, "formation_energy_with_spin_orbit_eV_per_atom": -3.02, "band_gap_with_spin_orbit_eV": 0.0, "states_at_fermi_level_with_spin_orbit_per_eV_per_atom": 0.55, "dimensions_of_bonding": 3, "is_polar": false, "nearest_neighbours_Å": {"Pu–F": 2.54, "Pu–S": 2.86}, "neighbours": {"Pu": "4 F at 2.54 Å and 5 S (1 at 2.86 and 4 at 2.89 Å)", "S": "5 Pu (1 at 2.86 and 4 at 2.89 Å)", "F": "4 Pu at 2.54 Å"}, "shortest_distances_of_other_pairs_Å": {"Pu–Pu": 3.91}, "lowest_mixture_of_other_formulas": [{"formula": "Pu2S3", "space_group": "Pnma", "share_of_atoms": 0.556, "formation_energy_eV_per_atom": -2.167, "structure_is_by_analogy": true}, {"formula": "PuF3", "space_group": "P6_3cm", "share_of_atoms": 0.444, "formation_energy_eV_per_atom": -4.194, "structure_is_by_analogy": true}], "energy_above_that_mixture_meV_per_atom": -1}, "notes_on_the_results": {"notes": ["The states at the Fermi level are averaged over about 0.1 eV. Its bands overlap so little that this average may be what gives it most of them, so they and the Sommerfeld coefficient are only rough.", "Through its 5 S and 4 F, Pu shares faces with 4 Pu, edges with 8 Pu, and corners with 4 Pu.", "The formation energy is relative to distorted δ-Pu (not its usual form, antiferromagnetic in r²SCAN, unlike the real metal), orthorhombic S₈ and F₂ molecules.", "The relaxed crystal is itself among the listed phases, one built by analogy with a form of CeSF.", "The magnetic order is undecided, since the lowest states are too close to rank with confidence.", "It has no gap, as the valence and conduction bands overlap, by at least 0.06 eV. r²SCAN puts the filled 5f levels of plutonium too high and the empty ones too low, which can close a gap, and then makes its magnetic order unreliable.", "With spin–orbit coupling any gap is at most 0.01 eV. Spin–orbit coupling's change in the states at the Fermi level is so large that it may come from a sharp peak in the density of states, and is then unreliable."]}, "run_times": {"relaxation_and_ground_state": ["The learned potential PET-OMat, first guess at the structure, which DFT may not use (6 atoms): 8 s on 4 vCPUs (Intel Xeon).", "r²SCAN single point, 11 runs (spin-polarised): from 20 s (6 atoms, 100 k-points) to 1.8 min (6 atoms, 1,024 k-points) on 4 vCPUs (Intel Xeon), summing to 8.1 min.", "r²SCAN single point, 8 runs (spin-polarised): from 5 s (12 atoms, 200 k-points, light settings) to 2.2 min (24 atoms, 108 k-points, light settings) on 16 vCPUs, summing to 6.7 min.", "r²SCAN relaxation, 4 runs (spin-polarised): from 37 s (6 atoms, 384 k-points, 8 steps) to 64 s (12 atoms, 168 k-points, 7 steps) on 16 vCPUs, summing to 3.2 min.", "r²SCAN single point with band energies, 2 runs (6 atoms, 1,024 k-points, spin-polarised): 15 s (bands at 207 k-points) and 51 s (bands at 627 k-points) on 16 vCPUs.", "r²SCAN single point with band energies, 3 runs (6 atoms, 1,024 k-points, spin-polarised): from 68 s (bands at 15 k-points) to 76 s (bands at 33 k-points) on 4 vCPUs (Intel Xeon), summing to 3.6 min.", "r²SCAN single point with density of states (6 atoms, 216 k-points, 1,728-point k-mesh for the density of states, spin-polarised): 34 s on 4 vCPUs (Intel Xeon).", "r²SCAN+SOC single point with density of states (6 atoms, 216 k-points, 1,728-point k-mesh for the density of states): 37 s on 16 vCPUs (AMD EPYC).", "r²SCAN+SOC single point with band energies (6 atoms, 216 k-points, bands at 18 k-points): 1.7 min on 4 vCPUs (Intel Xeon).", "Together these used 4.1 vCPU-hours."]}}